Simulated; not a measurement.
{"material": "amorphous Al₇₅Mg₂₅ oxide", "family": "silicate glasses and oxynitrides", "design": {"base": "Al", "second": "Mg", "second_percent": 25, "third": null, "third_percent": 0, "fourth": null, "fourth_percent": 0, "nitrogen": 0}, "nominal_atomic_percent": {"Al": 31.58, "Mg": 10.53, "O": 57.89}, "method": "One cell of this glass, which learned potentials quenched from the melt and DFT then relaxed. One cell's values scatter about the glass's. Springs kept the hot anions from pairing. So fast a quench leaves more disorder than a real glass has, and the composition may really crystallise or unmix. VASP then calculated the cells in r²SCAN+rVV10 at one k-point, without spin. A cell counts as relaxed if no force is over 0.15 eV/Å. A learned potential proposes how the ions follow a strain or a field, and directions in which it slides are pinned. That can leave one cell's modulus a fifth too high. The moduli are Voigt's averages, an upper bound. Neighbours are counted within 1.32 times the cation's usual distance to its three nearest anions, and their means are over the cations. The mean bond length averages each kind of bond's median. The formation energy is from the elements' crystals and molecules, whose runs had their own cutoff and k-meshes, with no correction. The electrons' responses are plain r²SCAN's. The spectrum is of independent electrons on a finer mesh, with the empty bands raised by HSE06's shift. Tauc's line is fitted where α is 30,000 to 200,000 per cm, and no gap is given where it ends well below the cells' lowest transitions. The index is at 633 nm, from ε∞ in a finite field, with that spectrum's dispersion.", "check_against_measurements": {"summary": "Against measurements on dense films and bulk glasses of oxides and oxynitrides, this method's mean error, and its root-mean-square error in a change, were: density 1% low and 5% (45 cases); Young's modulus 18% low and 21% (29 cases); index 1% high and 3% (34 cases); dielectric constant κ 3% low and 37% (76 cases); Tauc gap 13% low and 23% (31 cases, and 1 with no value). Over amorphous materials of all sorts, they were 1% high and 2% for 50 bond lengths, and 1% high and 13% for 53 coordination numbers. No formation energy or thermal conductivity was compared.", "properties": {"density": {"bar": "met", "least_change_taken_as_resolved": "12%"}, "Young's modulus": {"bar": "missed, with an error in a change of 21% (23% among films), against a bar of 11% and 64% for predicting no change", "least_change_taken_as_resolved": "26%"}, "refractive index": {"bar": "missed, with an error in a change of 4.1% among films, against a bar of 3.5% and 19% for predicting no change", "least_change_taken_as_resolved": "7%"}, "dielectric constant κ": {"bar": "missed, with an error in a change of 37% (45% among films), against a bar of 15% and 90% for predicting no change", "least_change_taken_as_resolved": "45%"}, "Tauc gap": {"bar": "missed, with an error in a change of 23%, against a bar of 9% and 39% for predicting no change", "least_change_taken_as_resolved": "26%"}, "mean bond length": {"bar": "missed, with an error in a change of 2.7% among films, against a bar of 2% and 22% for predicting no change", "least_change_taken_as_resolved": "4%"}, "mean coordination number": {"bar": "missed, with an error in a change of 13% (15% among films), against a bar of 10% and 69% for predicting no change", "least_change_taken_as_resolved": "17%"}}}, "atoms_in_the_cell": {"Al": 32, "Mg": 11, "O": 59}, "density_g_per_cm3": 2.996, "youngs_modulus_gpa": 136.982, "mean_coordination": 4.349, "mean_bond_length_angstrom": 1.848, "formation_energy_ev_per_atom": -3.159, "static_dielectric_constant": 7.773, "refractive_index": 1.657, "tauc_gap_ev": 5.152, "bulk_modulus_gpa": 104.394, "shear_modulus_gpa": 53.454, "electronic_dielectric_constant": 2.703, "hse06_gap_between_levels_at_gamma_ev": 4.944, "failures": [], "structure_from_the_learned_potential": {"cubic_cell_side_angstrom": 10.494, "positions_angstrom": {"Al": [[4.676, 7.89, 8.011], [5.557, 3.839, 6.235], [1.229, 4.497, 7.752], [7.715, 7.463, 2.603], [1.981, 2.228, 2.505], [7.928, 1.77, 5.794], [4.273, 3.919, 3.417], [6.876, 10.097, 9.076], [6.578, 4.079, 1.502], [4.608, 1.833, 8.559], [8.576, 4.176, 6.999], [2.029, 2.251, 5.369], [10.407, 6.157, 1.874], [9.308, 5.626, 9.445], [0.011, 7.568, 7.629], [5.037, 6.677, 1.945], [8.076, 9.166, 6.496], [0.947, 9.606, 9.886], [3.988, 4.977, 8.628], [8.978, 0.538, 0.778], [8.609, 4.46, 3.734], [9.121, 8.321, 0.022], [8.829, 10.173, 3.67], [4.756, 0.995, 5.836], [3.75, 8.989, 10.447], [4.84, 1.57, 1.035], [0.711, 4.658, 4.757], [5.226, 8.29, 5.056], [2.249, 2.988, 10.169], [1.326, 10.073, 4.424], [6.359, 9.681, 1.679], [2.519, 6.84, 6.35]], "Mg": [[10.221, 1.69, 8.427], [6.34, 6.927, 10.005], [2.298, 10.04, 7.395], [9.854, 3.378, 0.913], [2.794, 6.975, 3.516], [2.688, 5.951, 0.859], [7.884, 6.493, 5.656], [7.162, 2.082, 2.957], [1.196, 9.05, 2.15], [3.847, 0.111, 3.477], [7.453, 2.628, 9.404]], "O": [[8.71, 0.942, 2.433], [4.988, 10.008, 5.007], [10.452, 5.755, 8.03], [3.732, 5.408, 2.5], [10.278, 5.005, 3.194], [4.0, 7.395, 0.664], [6.407, 7.867, 1.428], [10.164, 9.752, 0.671], [9.464, 4.876, 5.56], [8.268, 7.016, 9.672], [3.675, 1.902, 10.057], [1.393, 0.636, 5.805], [9.192, 7.437, 1.632], [9.178, 7.798, 6.546], [7.792, 6.116, 3.703], [6.21, 1.202, 8.847], [1.074, 3.159, 8.856], [3.361, 8.827, 8.728], [6.154, 2.081, 6.015], [1.188, 2.697, 1.044], [0.033, 8.162, 9.325], [8.345, 4.322, 8.808], [1.47, 8.147, 6.876], [8.808, 2.414, 7.167], [0.981, 0.264, 8.648], [1.806, 6.058, 4.96], [4.775, 3.532, 7.912], [9.133, 1.886, 10.195], [5.973, 8.645, 8.894], [7.677, 9.866, 0.254], [1.516, 3.182, 3.903], [1.238, 3.606, 6.246], [3.702, 2.533, 2.179], [5.072, 6.29, 8.625], [2.641, 5.555, 7.602], [10.266, 5.234, 0.365], [4.127, 7.617, 6.323], [5.953, 3.649, 3.064], [8.265, 3.851, 1.986], [7.019, 4.794, 6.42], [10.365, 9.409, 3.738], [5.729, 0.701, 2.517], [8.303, 0.095, 5.327], [1.426, 6.999, 1.961], [3.866, 0.856, 7.333], [4.34, 4.329, 5.13], [6.762, 8.127, 5.884], [8.213, 10.03, 7.988], [6.24, 2.633, 0.548], [3.622, 1.768, 4.765], [2.214, 9.513, 0.555], [4.895, 7.479, 3.548], [3.044, 4.57, 10.054], [7.537, 9.147, 3.096], [6.012, 5.549, 0.907], [1.84, 0.575, 2.981], [8.256, 2.816, 4.437], [4.939, 10.175, 0.556], [2.543, 8.911, 3.907]]}}, "structure_relaxed_by_dft": {"cubic_cell_side_angstrom": 10.476, "positions_angstrom": {"Al": [[4.671, 7.875, 7.996], [5.544, 3.832, 6.222], [1.223, 4.493, 7.742], [7.697, 7.451, 2.598], [1.974, 2.218, 2.505], [7.914, 1.769, 5.785], [4.266, 3.919, 3.407], [6.878, 10.08, 9.061], [6.573, 4.071, 1.493], [4.603, 1.823, 8.546], [8.56, 4.177, 6.992], [2.018, 2.248, 5.363], [10.388, 6.15, 1.875], [9.296, 5.621, 9.43], [0.019, 7.565, 7.618], [5.03, 6.665, 1.928], [8.069, 9.151, 6.489], [0.954, 9.592, 9.877], [3.982, 4.966, 8.615], [8.966, 0.543, 0.78], [8.594, 4.452, 3.73], [9.108, 8.31, 0.025], [8.808, 10.153, 3.667], [4.748, 0.988, 5.821], [3.74, 8.98, 10.431], [4.826, 1.567, 1.036], [0.705, 4.651, 4.748], [5.224, 8.267, 5.041], [2.238, 2.972, 10.15], [1.315, 10.039, 4.427], [6.347, 9.667, 1.674], [2.519, 6.83, 6.334]], "Mg": [[10.201, 1.679, 8.406], [6.334, 6.918, 9.98], [2.288, 10.029, 7.386], [9.839, 3.371, 0.901], [2.786, 6.958, 3.502], [2.677, 5.941, 0.849], [7.885, 6.479, 5.646], [7.148, 2.082, 2.957], [1.182, 9.037, 2.15], [3.833, 0.095, 3.473], [7.441, 2.627, 9.382]], "O": [[8.7, 0.945, 2.436], [4.982, 9.983, 4.995], [10.435, 5.755, 8.016], [3.721, 5.398, 2.487], [10.26, 4.998, 3.189], [3.984, 7.386, 0.662], [6.397, 7.858, 1.411], [10.147, 9.737, 0.674], [9.447, 4.871, 5.551], [8.258, 7.012, 9.652], [3.665, 1.893, 10.04], [1.38, 0.631, 5.8], [9.175, 7.425, 1.628], [9.168, 7.785, 6.537], [7.768, 6.1, 3.693], [6.208, 1.197, 8.823], [1.063, 3.155, 8.843], [3.352, 8.809, 8.713], [6.142, 2.079, 6.0], [1.182, 2.688, 1.045], [0.046, 8.149, 9.315], [8.329, 4.32, 8.8], [1.472, 8.14, 6.856], [8.787, 2.414, 7.159], [0.987, 0.271, 8.644], [1.8, 6.047, 4.95], [4.765, 3.52, 7.898], [9.117, 1.883, 10.173], [5.969, 8.636, 8.87], [7.664, 9.858, 0.257], [1.51, 3.18, 3.895], [1.23, 3.599, 6.239], [3.694, 2.527, 2.178], [5.066, 6.277, 8.612], [2.636, 5.548, 7.591], [10.261, 5.228, 0.364], [4.126, 7.601, 6.309], [5.945, 3.646, 3.054], [8.256, 3.838, 1.975], [7.003, 4.787, 6.415], [10.337, 9.38, 3.735], [5.728, 0.707, 2.511], [8.28, 0.094, 5.321], [1.422, 6.994, 1.959], [3.863, 0.846, 7.321], [4.322, 4.318, 5.121], [6.759, 8.113, 5.871], [8.223, 10.014, 7.982], [6.227, 2.626, 0.544], [3.605, 1.75, 4.759], [2.211, 9.5, 0.57], [4.891, 7.461, 3.533], [3.035, 4.553, 10.036], [7.518, 9.135, 3.087], [6.004, 5.538, 0.895], [1.82, 0.565, 2.981], [8.245, 2.813, 4.43], [4.925, 10.162, 0.555], [2.54, 8.886, 3.909]]}}, "run_times": ["melt and quench on the learned potential PET-MAD-S 1.6 (with VASP's single points, to correct its pressure), 6 runs (100 to 102 atoms): 4,339 to 8,632 s each on 4 vCPUs (AMD EPYC).", "r²SCAN+rVV10 relaxation in VASP, 6 runs (100 to 102 atoms): 225 to 663 s each on 16 vCPUs (AMD EPYC, Intel Xeon).", "r²SCAN response to a field in VASP, 4 runs (100 to 102 atoms): 568 to 1,089 s each on 16 vCPUs (AMD EPYC, Intel Xeon).", "r²SCAN+rVV10 force constants in VASP, 4 runs (100 to 102 atoms): 424 to 733 s each on 16 vCPUs (AMD EPYC).", "r²SCAN+rVV10 elastic constants in VASP, 6 runs (100 to 102 atoms): 633 to 1,217 s each on 16 vCPUs (AMD EPYC, Intel Xeon).", "HSE06 levels in VASP, 4 runs (100 to 102 atoms): 80 to 190 s each on 16 vCPUs (AMD EPYC, Intel Xeon).", "r²SCAN optical spectrum in VASP, 4 runs (100 to 102 atoms): 247 to 512 s each on 16 vCPUs (AMD EPYC, Intel Xeon)."]}